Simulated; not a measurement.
{"formula": "Ba3SrNb2O9", "space_group": "P6_3/m", "property": "lattice thermal conductivity", "of": {"temperature_K": 600}, "method": {"name": "the phonons' Boltzmann equation with three-phonon, four-phonon and isotope scattering, and wave-like tunnelling between branches, on forces from r²SCAN", "program": "The DFT code, phono3py 4.13 and FourPhonon 1.3, with our own scripts for the force constants", "known_error": "In our tests near 300 K, some in PBEsol, crystals that were too anharmonic for this method or had imaginary modes came out at 0.3 to 4 times the measured value."}, "notes": ["An element's sites are numbered in the order in which the structure lists them.", "Wavevectors q are in the reciprocal axes of the conventional cell.", "The remaining notes are on the crystal's structure and ground state.", "In a wide-gap oxide of Ti, V, Nb, Ta, Mo or W, the gap in r²SCAN is typically 0 to 15% below the measured edge of absorption, by our tests."], "caution": "Some of these results are doubtful; see the notes after them.", "values": {"conductivity_W_per_m_K": null}, "structure": {"cell": {"a": 6.077, "c": 15.499}, "sites": [["Ba", "2a", 0, 0, 0.25], ["Ba", "4f", "1/3", "2/3", 0.122], ["Sr", "2b", 0, 0, 0], ["Nb", "4f", "1/3", "2/3", 0.654], ["O", "6h", 0.4754, 0.0425, 0.25], ["O", "12i", 0.1156, 0.354, 0.5993]], "relaxed_in": "r²SCAN", "starting_structure": "a measured one from the Crystallography Open Database"}, "ground_state": {"method": "r²SCAN", "program": "dft", "energy_above_hull_meV_per_atom": 0, "magnetic_order": "none"}, "notes_on_the_results": {"notes": ["The conductivity isn't settled, since at 600 K the calculated widths of its phonons are on average 21.5% of their frequencies, counting none as over 100%, and we trust this perturbation theory only up to 8%. The fitted force constants give no imaginary phonon.", "The solution itself came to 0.87 W/(m K), as a mean over directions. That and the figures below may be far off, and count as no values. In our tests, crystals that were too anharmonic mostly came out at 0.4 to 0.9 times their measured conductivities, but CuI at 4 times. The force constants were fitted to the forces in 48 randomly displaced supercells, with Born charges found by perturbation theory with r²SCAN.", "By direction, the solution came to 0.90 W/(m K) in the plane of a and b, and 0.83 along c.", "The heat capacity is 2.37 MJ/(m³ K). In displacements as large as classical thermal motion's, the cubic forces are 23% of the harmonic ones. The strongest bonds set that figure, which says little of a loosely held atom. Over all the modes, most of which carry little heat, the phonons' widths are on average 21.5% of their frequencies. Four-phonon collisions make 27% of the scattering of those that carry the heat.", "Half of the heat is carried by phonons below 46 cm⁻¹, and nine tenths below 512, in a spectrum that reaches 805 and whose widest gap runs from 590 to 636. Half is carried by free paths of over 0.89 nm, in modes that hold 1.0% of the heat capacity. Half is carried by phonons that are faster than 2.1 km/s, and half by those that live longer than 0.51 ps. These medians follow whichever modes still carry the heat, so more scattering can raise them.", "By frequency, in steps of 100 cm⁻¹ from zero, the shares of the heat are 65, 10, 4, 4, 6, 3, 3 and 5%. By branch, counted from the lowest at each wavevector, the first 6 carry 16, 22, 8, 3, 7 and 1%, and the other 84 together 43%.", "These are the 8 modes with the largest shares of the heat on this mesh of 147 wavevectors, each with its number of equivalent wavevectors, its frequency, speed and lifetime, and their joint share: branch 2 at q = (1/7, 0, 0), ×6, 25 cm⁻¹, 2.7 km/s, 6.4 ps, 13.6%; branch 5 at q = (1/7, 0, 0), ×6, 46 cm⁻¹, 3.6 km/s, 1.4 ps, 5.4%; branch 1 at q = (0, 0, 1/3), ×2, 18 cm⁻¹, 2.5 km/s, 9.5 ps, 4.8%; branch 2 at q = (0, 0, 1/3), ×2, 18 cm⁻¹, 2.5 km/s, 9.5 ps, 4.8%; branch 1 at q = (1/7, 0, 0), ×6, 24 cm⁻¹, 2.5 km/s, 2.6 ps, 4.6%; branch 3 at q = (0, 0, 1/3), ×2, 29 cm⁻¹, 3.2 km/s, 5.0 ps, 4.2%; branch 1 at q = (1/7, 0, 1/3), ×12, 25 cm⁻¹, 1.6 km/s, 2.9 ps, 3.4%; branch 3 at q = (1/7, 0, 1/3), ×12, 31 cm⁻¹, 1.7 km/s, 1.4 ps, 2.1%. The modes nearest Γ also stand for the longer waves that the mesh misses, so their shares, and those of the lowest frequencies, depend on the mesh. The four-phonon rates are sampled at random, so the lifetime and share of a mode that is scattered mostly that way can be far off.", "It would be 12% higher without four-phonon scattering, the same with one isotope of each element, and the same by relaxation times, which treat every collision as resisting the flow. Tunnelling between modes gives 74% of it, or 0.64 W/(m K), which is left out of the shares of the heat above. Our own correction for the longest sound waves, which phono3py's mesh samples poorly, gives 5% of the conductivity. In grains of 100 nm, whose walls scatter every phonon, it is 0.86 W/(m K), or 99% as much. Of the heat in those grains, tunnelling aside, half is carried below 46 cm⁻¹ and nine tenths below 528, and the lowest three branches carry 42%. With the bulk crystal's tunnelling, the conductivity within such a grain is 0.88 W/(m K) along a, 0.88 along b and 0.80 along c. Tunnelling isn't calculated again for the mean values without four-phonon scattering, with one isotope of each element and in grains, but is held at 0.64 W/(m K).", "By the fitted force constants, the lowest optical mode at Γ is 39 cm⁻¹, with 56% of its kinetic energy on O (52% on O2), 30% on Ba (30% on Ba2) and 14% on Nb; and the lowest mode of the waves that double the cell, at M, is 17 cm⁻¹, moving the atoms mostly along c, with 61% of its kinetic energy on Ba (61% on Ba2), 17% on O (13% on O2) and 15% on Nb. Under 40 cm⁻¹ the fit can be off by tens of cm⁻¹, and can hide a weak instability.", "At 600 K its phonons are strongly damped. Heat then also shifts their frequencies, which is left out, and can change the value by a third or more.", "A separate calculation of its harmonic spectrum, by frozen waves, found no imaginary mode at its own wavevectors."]}, "run_times": {"this_property": ["Drawing of randomly displaced supercells: 2 s on 4 vCPUs (AMD EPYC).", "r²SCAN single point, 52 runs: from 9 s (90 atoms, 2 k-points) to 39 s (150 atoms, 4 k-points) on 16 vCPUs (AMD EPYC), summing to 18 min.", "r²SCAN DFPT permittivity and Born charges with their ground state (30 atoms, 32 k-points, further k-points of its own for the field's response): 4 s on one H100 GPU.", "phono3py and FourPhonon, phonon Boltzmann transport with three-phonon scattering and randomly sampled four-phonon processes, after a fit of force constants to given forces (30 atoms, 147 three-phonon q-points): 3.8 min on 16 vCPUs (Intel Xeon).", "Together these used 5.7 vCPU-hours and 4 s of an H100."]}}